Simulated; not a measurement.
{"formula": "Cs2TcBr2Cl4", "space_group": "C2/m", "property": "magnetic ground state among collinear orders", "method": {"name": "r²SCAN+rVV10", "program": "dft", "known_error": "On insulators without a U in our tests, it told rightly whether a magnet has a net moment or is an antiferromagnet in 124 of 135, missed measured ordered moments by 0.4 μB on average, and gave an order to 9 of 22 that really have none. Its competing phases and elements may have used any of our builds. Put on one zero, their energies agreed within 0.13 meV per atom in nine of ten, but about one magnetic run in fifty ended in another state."}, "notes": ["The moments are spins alone, and a site's is that within a sphere whose radius is about 0.4 of its atom's shortest bond. That holds only a third to three quarters of a 4d or 5d ion's spin.", "Without a U, the gap in r²SCAN+rVV10 of a compound with moments on an open d shell can be several times too narrow."], "caution": "Some of these results are doubtful; see the notes after them.", "values": {"magnetic_order": "antiferromagnetic", "kind_of_order_is_decided_in_this_method": true, "net_moment_μB_per_formula_unit": 0.0, "site_moments_μB": {"Tc": [2.06, -2.06], "Br": [0.03, -0.03], "Cl": [0.05, -0.05]}, "list_of_orders": [{"order": "the ground state's order (spins opposed in all of the Tc–Tc pairs at 6.03 Å, all at 7.21 Å and none at 7.25 Å)", "energy_meV_per_magnetic_atom": -10.9}, {"order": "spins opposed in all of the Tc–Tc pairs at 6.03 Å, half at 7.21 Å and all at 7.25 Å", "energy_meV_per_magnetic_atom": -9.6}, {"order": "spins opposed in none of the Tc–Tc pairs at 6.03 Å, all at 7.21 Å and none at 7.25 Å", "energy_meV_per_magnetic_atom": -5.6}, {"order": "spins opposed in all of the Tc–Tc pairs at 6.03 Å, none at 7.21 Å and none at 7.25 Å", "energy_meV_per_magnetic_atom": -5.2}, {"order": "parallel spins", "energy_meV_per_magnetic_atom": 0}]}, "structure": {"cell": {"a": 12.462, "b": 7.254, "c": 6.028, "beta": 88.87}, "sites": [["Cs", "4i", 0.3394, 0, 0.7384], ["Tc", "2a", 0, 0, 0], ["Br", "4i", 0.1639, 0, 0.2377], ["Cl", "8j", 0.0799, 0.2333, 0.7772]], "relaxed_in": "r²SCAN+rVV10", "starting_structure": "a calculated one from the Alexandria database"}, "ground_state": {"method": "r²SCAN+rVV10", "program": "dft", "energy_above_hull_meV_per_atom": 30}, "notes_on_the_results": {"notes": ["By their coarse meshes of k-points, the list's energies can be several meV off.", "The crystal's relaxation moved far from the starting structure.", "Started from a learned potential's guess instead, DFT relaxes the crystal into another form, with space group I4/mmm and 30.51 Å³ per atom, which is 29 meV per atom lower, and which the energy above the hull doesn't count. That form is antiferromagnetic, with moments of up to 2.08 μB within atomic spheres.", "Spins are opposed in all of the Tc–Tc pairs at 6.03 Å and in all at 7.21 Å. With its spins parallel, the net moment is 3.00 μB per formula unit, which counts the spin outside the spheres too.", "This is the lowest state found from 11 collinear starts. The list's distances and energies, per Tc, are from rougher runs with fewer k-points, on the structure relaxed from parallel spins. With the full k-points, and relaxed only where that promised a gain, this state lies 10.9 meV per Tc below parallel spins. Relaxing this order promised next to no gain, so its structure is the one to which the parallel start relaxed. The list leaves out further states, from −4.4 up."]}}